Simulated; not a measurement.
{"formula": "CaZn3Ga2", "space_group": "C2/m", "property": "orbital make-up of the electronic states", "method": {"name": "r²SCAN, with Löwdin's projections of the states", "program": "our DFT code", "known_error": "In our tests on 61 crystals, our DFT code and VASP agreed within 0.05 eV on a centre and 1 point on a share nine times in ten, but another choice of orbitals often changes a share by 10 to 60% of itself, and typically moves a centre by 0.1 eV, or by 0.3 for an early metal's d and 0.7 for a metal's p."}, "notes": ["Our DFT code projects the states on free atoms' orbitals, made orthogonal by Löwdin's method, and our own script averages over energy, so counts and shares are approximate.", "A shell's centre is the mean energy of the middle 80% of its filled states, over all its element's atoms, and its marks are the means around their 10% and 90% points. Its count includes its share of the bonds, so a formally empty shell has one too.", "In our tests against measurement (in arXiv:1505.05245 and arXiv:2007.11150), r²SCAN put the d states of Zn and Cd 1.6 to 3.2 eV too high.", "Energies are from the Fermi level, and states are counted down to −17 eV. A shell may have gaps between its marks, so its centre is a mean and needn't be a level. Weight in a distant band can pull a mark far out, and the centre too.", "Densities of states are of both spins, and are converged to about 5%, except beside narrow peaks and in dips. Those at the Fermi level are averaged over about 0.1 eV, so beside a steep edge they take in its tail.", "The rest of the states lies in shells that aren't named, such as most elements' outer s, or in no orbital, as between the atoms. Most metals' empty p shells aren't projected on, so their neighbours' counts and shares take in part of that weight.", "The empty d shell of Ca is projected on for the shares, and not for the counts.", "The d shell of Ca is wide enough to take in part of the neighbours' states, so its weight at the Fermi level can be too high."], "structure": {"cell": {"a": 15.46, "b": 4.064, "c": 7.705, "beta": 114.16}, "sites": [["Ca", "4i", 0.1504, 0, 0.0693], ["Zn", "4i", 0.0385, 0, 0.3769], ["Zn", "4i", 0.316, 0, 0.55], ["Zn", "4i", 0.4047, 0, 0.3201], ["Ga", "4i", 0.1958, 0, 0.6977], ["Ga", "4i", 0.4785, 0, 0.8287]], "relaxed_in": "r²SCAN", "starting_structure": "a calculated one from the Alexandria database"}, "values": {"filled_shells": {"Zn 3d": {"electrons_per_atom": 10.0, "centre_eV": -7.62, "lower_mark_eV": -8.1, "upper_mark_eV": -7.2}, "Ga 4s": {"electrons_per_atom": 1.5, "centre_eV": -6.56, "lower_mark_eV": -9.3, "upper_mark_eV": -2.2}, "Ga 4p": {"electrons_per_atom": 3.4, "centre_eV": -2.66, "lower_mark_eV": -6.9, "upper_mark_eV": -0.5}}, "states_at_the_fermi_level_per_eV_per_atom": 0.28, "mean_states_per_eV_per_atom_in_ranges_from_the_fermi_level": {"−1.5 to 0 eV": 0.39, "−0.3 to 0 eV": 0.31, "0 to 0.3 eV": 0.24, "0 to 1.5 eV": 0.23}, "shares_at_the_fermi_level_percent": {"Ga 4p": 56, "Ca 3d": 17, "Ga 4s": 3, "Zn 3d": 2, "the rest": 21}, "states_at_the_fermi_level_per_eV_per_atom_of_its_element": {"Ca 3d": 0.29, "Zn 3d": 0.01, "Ga 4s": 0.027, "Ga 4p": 0.46}}, "ground_state": {"method": "r²SCAN", "program": "our DFT code", "energy_above_hull_meV_per_atom": 68, "magnetic_order": "none"}, "notes_on_the_results": {"notes": ["Within 1.5 eV of the Fermi level the density of states, per eV and atom and averaged over about 0.1 eV, is highest (0.43) at −1.15 eV. Within 1.5 eV of the Fermi level it is lowest (0.20) at +0.70 eV."]}, "run_times": {"this_property": ["Our DFT code, r²SCAN single point with density of states, 2 runs (12 atoms, 405 k-points, 2,890-point k-mesh for the density of states): 86 to 89 s each on 16 vCPUs (AMD EPYC).", "Of these, the runs added for the analysis of the shells (methods run: r²SCAN) used 24 vCPU-minutes.", "Of these, the runs added for the analysis of the Fermi level (methods run: r²SCAN) used 23 vCPU-minutes.", "A calculation may also rest on runs that weren't added for it."]}}